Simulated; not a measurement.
{"formula": "CrRh4", "space_group": "I4/mmm", "property": "Bader charges", "method": {"name": "r²SCAN, with Bader's analysis of the density", "program": "our DFT code", "known_error": "In our tests on over 100 crystals, our DFT code's and VASP's mean charges of an element differed by 0.01 e in the median, and by about 0.3 e at most, in perchlorates, where our DFT code's match a calculation with all the electrons."}, "notes": ["Sites are numbered by element in the order of the structure's list, and are given only where an element's atoms differ by 0.05 e or more.", "A Bader charge is not an oxidation state: in a salt it's usually smaller, and in an alloy it also counts how the atoms share the space.", "Our own script averages the atoms' charges, and gives any maximum of the density on a bond between two like atoms of a non-metal or metalloid to those atoms.", "Electrons between the atoms, as in an electride, count as an atom's unless the density has a maximum there.", "The remaining notes are on the crystal's structure and ground state.", "Another structure of this formula, one from Alexandria in space group I4/m, lies 9 meV per atom below the crystal.", "r²SCAN puts the magnetic metals Cr, Fe and Co too low in energy beside many of their compounds, so one that has been made can seem unstable, most of all where that element is among its competing phases.", "r²SCAN can give a metal moments that are too large, or that the real one lacks, and can choose the wrong order."], "values": {"mean_charges_e": {"Cr": 0.85, "Rh": -0.21}, "charges_of_unlike_sites_e": {"Rh1": -0.01, "Rh2": -0.42}, "mean_basin_volumes_Å3": {"Cr": 10.1, "Rh": 14.5}}, "structure": {"cell": {"a": 2.682, "c": 18.898}, "sites": [["Cr", "2a", 0, 0, 0], ["Rh", "4e", 0, 0, 0.2005], ["Rh", "4e", 0, 0, 0.4023]], "relaxed_in": "r²SCAN", "starting_structure": "a calculated one from the Alexandria database"}, "ground_state": {"method": "r²SCAN", "program": "our DFT code", "energy_above_hull_meV_per_atom": 45, "magnetic_order": "antiferromagnetic"}, "run_times": {"this_property": ["Our DFT code, r²SCAN single point with Bader charges (10 atoms, 640 k-points, spin-polarised): 38 s on 16 vCPUs (Intel Xeon)."]}}